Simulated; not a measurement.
{"formula": "TiB", "space_group": "Pnma", "property": "barrier to an atom's migration", "of": {"atom": "B", "mechanism": "vacancy", "path": "the easiest that leads in all three directions"}, "method": {"name": "r²SCAN in a supercell, on paths from nudged elastic bands in the learned potential PET-MAD", "program": "The DFT code, with UPET 0.3.1 and ASE 3.30 for the paths"}, "notes": ["The barrier is the least energy, above the lowest form of one isolated vacancy, at which the hops that were found join into one network in three directions. The energy to make the vacancy, its binding to other defects, and zero-point motion are left out.", "The supercell has 64 atoms and repeats every 9.1 Å, with the crystal's lattice held. The vacancy is neutral, since the crystal is a metal.", "The potential's own values and the size corrections come from structures that the learned potential PET-MAD relaxed and DFT didn't. The potential was trained on r²SCAN.", "Each energy has its own size correction, for the strain between the defect and its periodic copies, which the potential finds in a cell of 256 atoms.", "Fixed settings of the search for hops, unless a run says otherwise: BFGS relaxes the defect's forms to 0.015 eV/Å or for 150 steps, whichever comes first. A band starts with 5 to 9 images between its ends, and has springs of 1 eV/Å² and the improved tangent. FIRE moves it to 0.3 eV/Å or for 25 steps, and then, with its top image climbing and looser limits for the others, to 0.04 eV/Å or for 80 steps. A band that passes a resting place is split there. A top image that hasn't settled is then moved on its own, by BFGS. A hop is given up if its ends relax to other places, if over 0.12 eV/Å is left on its top image, or if an atom jumps over 2.2 Å between images. In a larger cell BFGS relaxes each form and saddle to 0.01 eV/Å or for 110 steps, with a saddle kept from moving along its band. Any band still running 120 minutes into the search is stopped, and so is any relaxation at 180 minutes.", "Fixed settings of DFT's correction of a hop: it takes up to 10 quasi-Newton steps, which start from the potential's force constants and move no atom over 0.2 Å. They end once the next is predicted to change the energy by under 0.02 eV, or 0.06 after the last that is allowed, and that change is added. A saddle whose first forces reach 0.15 eV/Å (rms) is also tested by a step off it, if any step is left."], "caution": "Some of these results are doubtful; see the notes after them.", "structure": {"cell": {"a": 6.102, "b": 3.048, "c": 4.557}, "sites": [["Ti", "4c", 0.1776, 0.25, 0.1225], ["B", "4c", 0.0301, 0.25, 0.5995]], "relaxed_in": "r²SCAN", "starting_structure": "a measured one from the Crystallography Open Database"}, "values": {"barrier_in_all_three_directions_eV": 5.53, "hops_calculated_in_DFT": [{"between": "two B sites", "length_Å": 3.84, "saddle_above_the_lowest_form_eV": 5.53}, {"between": "two B sites", "length_Å": 4.38, "saddle_above_the_lowest_form_eV": 5.78}], "neighbours_of_the_moving_atom": {"at_the_limiting_saddle": "1 B at 1.50 Å and 1 Ti at 1.89 Å", "nearest_other_atom_there": "Ti at 2.26 Å", "nearest_B_there_had_they_not_moved": "0.98 Å", "nearest_B_when_it_is_on_its_lattice_site": "2 at 1.81 Å"}, "size_correction_in_the_barrier_eV": -0.23, "by_the_learned_potential_alone": {"barrier_in_all_three_directions_eV": 5.37, "energies_along_the_limiting_hop_without_size_correction_eV": [0.0, 0.45, 2.29, 4.39, 4.83, 5.36, 5.6, 5.27, 3.49, 0.98, 0.0], "limiting_hop_bows_by_Å": 1.2}}, "ground_state": {"method": "r²SCAN", "program": "dft", "energy_above_hull_meV_per_atom": 0, "magnetic_order": "none"}, "notes_on_the_results": {"notes": ["The path also needs 1 other kind of hop, with a lower saddle, which this calculation left to the potential.", "On the potential's vacancy and saddle, r²SCAN found forces of 0.18 eV/Å (rms). Relaxing them in r²SCAN moved atoms by up to 0.07 Å. That took 1 step for the vacancy and 1 step for the saddle.", "The easiest path, which crosses the crystal along b, takes 1.79 eV, by a calculation that rests partly on structures which only the potential relaxed.", "The potential's own barrier is rough, as any over 3 eV is, since a potential learns few cells that are so squeezed.", "In the supercell the potential has 1.70 eV for the saddle that limits its own easiest path, and on the same structures, with no atom moved, a second potential, PET-OMat, has 1.76 eV.", "The search follows a limited number of forms and hops, and can miss a lower path. Of 8 candidate hops, 4 were followed to a saddle."]}, "run_times": {"this_property": ["The learned potential PET-MAD, relaxations and nudged elastic bands for a vacancy's hops (63 atoms, at least 4 paths, minima and saddles relaxed again with 255 atoms): 47 min on 16 vCPUs (AMD EPYC).", "The learned potential PET-MAD, finite-difference Hessian to precondition DFT's steps, 3 runs (63 atoms): 51 to 65 s each on 4 vCPUs (AMD EPYC), summing to 3.0 min.", "r²SCAN single point, 9 runs (63 atoms, 96 k-points): 74 s to 2.2 min each on 16 vCPUs (AMD EPYC), summing to 17 min.", "Together these used 17 vCPU-hours."]}}